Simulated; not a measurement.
{"formula": "Nb3S4", "space_group": "P6_3/m", "property": "electron–phonon coupling and superconductivity", "method": {"name": "Harmonic phonons and their coupling to the electrons by linear response in r²SCAN, without spin–orbit coupling, and then the isotropic Eliashberg equations, with an assumed μ* of 0.13, the conventional value (arXiv:cond-mat/9604124), which we take at the phonons' root mean square energy", "program": "dft", "known_error": "In our tests on 39 superconductors it gave 0.3 to 5.5 times the measured transition temperature, and typically 1.3 times, on 20 its λ was typically 1.5 times the value inferred from experiment, and a few metals that hardly superconduct, or don't, got transitions of up to 12 K."}, "notes": ["The mesh of phonons stands for a supercell 14 Å wide. The electrons' smearing of 0.4 eV, with which the phonons were calculated, can hide a weak charge-density wave. For the sums over the Fermi surface, the phonons and their coupling were interpolated onto a much denser mesh.", "Our own script gets the gap at 0 K, which is Δ and not 2Δ, from the isotropic transition by Mitrović's fit, the coherence length from that gap, and the penetration depth from λ and the plasma energy, as means over directions for a crystal without defects."], "caution": "Some of these results are doubtful; see the notes after them.", "structure": {"cell": {"a": 9.647, "c": 3.385}, "sites": [["Nb", "6h", 0.4851, 0.1117, 0.25], ["S", "2c", "1/3", "2/3", 0.25], ["S", "6h", 0.3461, 0.2881, 0.25]], "relaxed_in": "r²SCAN", "starting_structure": "a calculated one from the Materials Project"}, "values": {"electron_phonon_coupling_lambda": 0.79, "lambda_by_the_element_that_moves": {"Nb": 0.53, "S": 0.26}, "three_lowest_branches_share_of_lambda_percent": 24, "most_strongly_coupled_share_of_the_zone_that_gives_half_of_lambda_percent": 40, "superconducting_temperature_K": 7.4, "superconducting_temperature_at_other_mu_star_K": {"0.10": 9.6, "0.16": 5.6}, "superconducting_temperature_anisotropic_K": 8.6, "superconducting_temperature_by_mcmillans_formula_K": 8.0, "superconducting_temperature_by_allen_and_dynes_formula_K": 8.3, "superconducting_gap_meV": 1.2, "gap_spread_percent": 60, "london_penetration_depth_nm": 160, "coherence_length_nm": 19, "sommerfeld_coefficient_with_phonon_enhancement_mJ_per_K2_per_mol_of_formula_units": 18, "states_of_both_spins_at_fermi_level_per_eV_per_atom": 0.61, "plasma_energy_eV": 1.7, "root_mean_square_fermi_speed_1e6_m_per_s": 0.19, "coupling_weighted_logarithmic_mean_phonon_energy_meV": 19, "coupling_weighted_root_mean_square_phonon_energy_meV": 24, "lambda_times_mean_square_phonon_energy_meV2": 440, "phonon_energy_below_which_half_of_lambda_lies_meV": 19, "highest_phonon_energy_meV": 50}, "measured": ["Measured: Sommerfeld coefficient 1.94 mJ/(K²·mol of atoms).", "Measured: superconducting temperature 4 K (single crystal)."], "ground_state": {"method": "r²SCAN", "program": "dft", "energy_above_hull_meV_per_atom": 0, "magnetic_order": "none"}, "notes_on_the_results": {"notes": ["The density of states is averaged over much less than 0.1 eV, and a mean over that range differs from it.", "The anisotropic transition temperature is from equations that let the gap vary over the Fermi surface, and follow the density of states away from the Fermi level. At a quarter of that temperature, the middle 90% of the states at the Fermi level have gaps of 0.99 to 1.76 meV, a spread of 60% of their mean.", "With an eighth of the points on the mesh for the Fermi surface, λ comes out 8% lower, and the transition 1.6 K lower. That is usually mostly the coarser mesh's own error, and no error bar. The density of states on the mesh for the Fermi surface is 3% below the converged one, so λ is probably about as much too low. The figure that is given for the states at the Fermi level is the converged one, and not the mesh's. The phonons' own mesh wasn't refined.", "The Fermi level lies on a narrow peak, where the density of states is 36% above its mean over about 0.2 eV either way. The smeared phonons don't feel that peak, and scattering would wash it out, so λ may be too high."]}, "run_times": {"this_property": ["r²SCAN single point (14 atoms, 63 k-points): 10 s on 4 vCPUs (AMD EPYC).", "r²SCAN single point (14 atoms, 375 k-points): 9 s on 16 vCPUs (AMD EPYC).", "r²SCAN relaxation (14 atoms, 176 k-points, 2 steps): 6 s on 16 vCPUs (AMD EPYC).", "r²SCAN DFPT electron–phonon coupling with its ground state, Boltzmann resistivity and Eliashberg equations (14 atoms, 128 k-points, 16-point q-mesh, 3,456-point fine k- and q-mesh): 12 h on 60 vCPUs (Intel Xeon).", "Together these used 746 vCPU-hours."]}}